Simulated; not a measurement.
{"formula": "KAsSe2", "space_group": "Cc", "property": "an insulator's quasiparticle gap, with spin–orbit coupling", "method": {"name": "G₀W₀ with spin–orbit coupling, starting from the crystal as relaxed in r²SCAN+rVV10", "program": "dft", "run_in": "G₀W₀ with spin–orbit coupling", "as_run": ["G₀W₀ from r²SCAN, by the DFT code, on the structure that r²SCAN+rVV10 relaxed in the DFT code, with the screening's full dependence on frequency and without phonons. Each band edge is then moved as spin–orbit coupling moves it in r²SCAN."], "by_quantity": ["band gap, least direct gap: G₀W₀ from r²SCAN, plus r²SCAN's shift by spin–orbit coupling"], "in_general": "One step of many-body perturbation theory corrects the band edges, usually r²SCAN's. With elements beyond Ni, each then moves as spin–orbit coupling moves it in r²SCAN. Excitons and phonons are left out. On 23 heavy-atom crystals it missed measured gaps by 0.2 eV on average and 0.9 at worst, mostly too wide. Beyond those, CsF's was 0.8 too narrow. Copper's filled d levels make gaps about 1 eV too narrow, probably partly because our basis is incomplete. The DFT code calculates the quasiparticle levels, and r²SCAN's with and without the coupling. Our own scripts extrapolate the first in plane waves and k-points, interpolate them onto the crystal's denser bands, and add the coupling's effect.", "caveats": ["No parameter was fitted to measurement, but r²SCAN is G₀W₀'s usual start here because it came nearest to measured gaps in tests, which may have included this crystal.", "It is sometimes given in P1, a subgroup of this structure's Cc."]}, "notes": ["G₀W₀ from r²SCAN, by the DFT code, on the structure that r²SCAN+rVV10 relaxed in the DFT code, with the screening's full dependence on frequency and without phonons. Each band edge is then moved as spin–orbit coupling moves it in r²SCAN."], "caution": "Some of these results are doubtful; see the notes after them.", "structure": {"cell": {"a": 7.72, "b": 10.449, "c": 12.673, "beta": 108.74}, "sites": [["K", "4a", 0, 0.028, 0], ["K", "4a", 0.0606, 0.2808, 0.7653], ["As", "4a", 0.014, 0.4275, 0.4419], ["As", "4a", 0.0683, 0.3412, 0.173], ["Se", "4a", 0.3057, 0.4881, 0.2085], ["Se", "4a", 0.3557, 0.2259, 0.004], ["Se", "4a", 0.3409, 0.0529, 0.7416], ["Se", "4a", 0.3773, 0.1285, 0.4764]], "relaxed_in": "r²SCAN+rVV10", "starting_structure": "a calculated one from the Materials Project"}, "values": {"band_gap_by_G₀W₀_plus_r²SCAN's_shift_by_spin–orbit_coupling_in_eV": 2.76, "least_direct_gap_by_G₀W₀_plus_r²SCAN's_shift_by_spin–orbit_coupling_in_eV": 2.87, "excess_of_the_least_direct_gap_over_the_band_gap_by_G₀W₀_plus_r²SCAN's_shift_by_spin–orbit_coupling_in_eV": 0.11}, "notes_on_the_results": {"notes": ["Band gap in G₀W₀, with spin–orbit coupling: 2.76 eV, indirect, from a point near k = (0, 0.33, 0) to a point near k = (0.03, 1, −0.2). The least direct gap is 2.87 eV, at a point near k = (0.03, 1, −0.2). Here k is in the reciprocal axes of the conventional cell. Without the coupling the band gap is 2.84 eV. The steps and the error that follow are of that gap.", "In r²SCAN without rVV10, G₀W₀'s two edge states lie 1.79 eV apart. With bare exact exchange in place of r²SCAN's exchange and correlation they would lie 7.6 eV apart, so screening takes back 4.8 eV. The quasiparticles' weights Z are 0.75 at the top and 0.78 at the bottom.", "Convergence: 12 k-points, with the screening and the empty bands cut off at 100 eV, give an unconverged 2.78 eV. Extrapolating the mesh, from 4 and 12 points, changes that by +0.01 eV. Extrapolating the basis, by runs with harder PAW files and cutoffs of up to 260 eV on a coarser mesh, and by a remainder that is fitted to higher cutoffs in small cells, changes it by +0.06 eV. An edge lies between the mesh's points, where the correction is interpolated. The numerical error is about ±0.06 eV, mostly from the basis."], "on_the_method": {"caveats": ["An edge lies between the mesh's points, where the correction is interpolated. The numerical error is about ±0.06 eV, mostly from the basis."], "uncertainty_of_the_calculation": {"band gap": "0.06 eV"}}}, "run_times": {"this_calculation": ["G₀W₀@r²SCAN quasiparticle energies with their ground state, 3 runs (16 atoms): from 27 s (2 k-points, 1,211 bands, 100 eV screening cutoff) to 41 s (2 k-points, 1,295 bands, 105 eV screening cutoff) on 4 vCPUs (AMD EPYC), summing to 1.8 min.", "G₀W₀@r²SCAN quasiparticle energies with their ground state, 2 runs (16 atoms): 55 s (2 k-points, 2,441 bands, 165 eV screening cutoff) and 2.0 min (12 k-points, 1,211 bands, 100 eV screening cutoff) on 16 vCPUs.", "G₀W₀@r²SCAN quasiparticle energies with their ground state (16 atoms, 2 k-points, 4,720 bands, 260 eV screening cutoff): 2.0 min on 60 vCPUs (AMD EPYC).", "r²SCAN+rVV10 single point with band energies, 2 runs (16 atoms, 24 k-points): 16 s (bands at 5 k-points) and 32 s (bands at 4 k-points) on 4 vCPUs.", "r²SCAN single point (16 atoms, 24 k-points): 16 s on 4 vCPUs (AMD EPYC).", "r²SCAN single point (16 atoms, 75 k-points): 11 s on 16 vCPUs (AMD EPYC).", "r²SCAN single point with band energies, 2 runs (16 atoms, 24 k-points): 17 s (bands at 80 k-points) and 19 s (bands at 58 k-points) on 16 vCPUs (AMD EPYC).", "r²SCAN single point with band energies, 2 runs (16 atoms, 24 k-points): 18 s (bands at 5 k-points) and 21 s (bands at 10 k-points) on 4 vCPUs (AMD EPYC).", "r²SCAN+SOC single point with band energies (16 atoms, 24 k-points, with a search for the band edges over many further k-points): 78 s on 16 vCPUs (Intel Xeon).", "Together these used 3.6 vCPU-hours."]}}